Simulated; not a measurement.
{"formula": "Li2PbGeS4", "space_group": "I-42m", "property": "the gap and the moments in a hybrid functional", "method": {"name": "a hybrid functional, starting from the crystal as relaxed in r²SCAN", "program": "dft", "settings": {"hybrid": "PBE0"}, "run_in": "PBE0", "as_run": ["The DFT code calculated the crystal as relaxed in r²SCAN, with no atom moved, in PBE0, which has 25% exact exchange at every range, with the rest of exchange and correlation from PBE."], "in_general": "Bands and any moments are made self-consistent in the hybrid from the ground state's magnetic order, with atoms held and without spin–orbit coupling. The less a crystal screens, the more exact exchange it needs. In our tests against 125 nonmagnetic solids' measured gaps, HSE06 was mostly nearer where PBE0 gave under 5 eV, which averaged 0.5 too wide. PBE0 was nearer above. Beyond 6.5 eV both fell short. The DFT code gives the levels and the moments, and our own scripts find the band edges among them.", "caveats": ["Spin–orbit coupling, which is left out, may narrow this gap. In our tests on 186 insulators with lead, pooled over methods from PBE and r²SCAN to hybrids and G₀W₀, it took 0.3 eV off the gap in the median, and up to 1.4."]}, "notes": ["The DFT code calculated the crystal as relaxed in r²SCAN, with no atom moved, in PBE0, which has 25% exact exchange at every range, with the rest of exchange and correlation from PBE."], "values": {"band_gap_by_PBE0_in_eV": 3.7}, "structure": {"cell": {"a": 6.523, "c": 7.871}, "sites": [["Li", "4d", 0, 0.5, 0.25], ["Pb", "2a", 0, 0, 0], ["Ge", "2b", 0, 0, 0.5], ["S", "8i", 0.197, 0.197, 0.3388]], "relaxed_in": "r²SCAN", "starting_structure": "a measured one from the Crystallography Open Database"}, "notes_on_the_results": {"notes": ["Band gap (PBE0): 3.70 eV, indirect, from the zone-boundary point k = (0.5, 0, 0.5) to a point near k = (0.69, 0, 0.17). The least direct gap is 3.74 eV, at a point near k = (0.69, 0, 0.17). Spin–orbit coupling, which is left out, may narrow this gap. In our tests on 186 insulators with lead, pooled over methods from PBE and r²SCAN to hybrids and G₀W₀, it took 0.3 eV off the gap in the median, and up to 1.4. r²SCAN's own gap is 2.64 eV, from the zone-boundary point k = (0.5, 0, 0.5) to a point near k = (0.29, 0.29, 0.57), and its least direct gap is 2.69 eV. Here k is in the reciprocal axes of the conventional cell."]}, "run_times": {"this_calculation": ["PBE0 single point with band energies (8 atoms, 75 k-points, bands at 9 k-points): 4.2 min on 16 vCPUs (Intel Xeon)."]}}